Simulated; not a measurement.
{"material": "A free film of antipolar orthorhombic (Pbca) Hf0.5Zr0.5O2 with (010) faces, 2 layers of cations thick, at its crystal's own lattice, bare", "series": ["A free film of Hf0.5Zr0.5O2 with faces that come from the fluorite cube's {100}, 2 layers of cations thick, at its crystal's own lattice, bare. What changes is the phase and its face.", "A free film of antipolar orthorhombic (Pbca) Hf0.5Zr0.5O2 with (010) faces, at its crystal's own lattice, bare. What changes is the thickness.", "A free film of a compound in the phase antipolar orthorhombic (Pbca) with (010) faces, 2 layers of cations thick, at its crystal's own lattice, bare. What changes is the compound."], "method": "Plane-wave PAW DFT in VASP 6.6.1, with static nuclei and a 600 eV cutoff, on a neutral periodic film of Zr4Hf4O16 with 14 Å of vacuum and a dipole correction. It was cut from the crystal's r²SCAN+rVV10 structure (indexed on a cell of 10.023, 5.238 and 5.063 Å at 90.0°, 90.0° and 90.0°), with a face of 5.063 × 10.023 Å at 90.0°. Hf and Zr fill alternate planes, which cross the film. Energies are on a 2×1 k-mesh that is shifted off Γ. Levels are on a 2×2 one with Γ, which can miss a band's edge, and so are HSE06's energies, as differences from r²SCAN+rVV10's. One-shot HSE06 is HSE06's energy and levels on r²SCAN+rVV10's orbitals, without self-consistency. There is no vibrational energy, substrate or electrode. The learned potential PET-MAD, with an electrostatic term of ours, relaxed 2440 arrangements of a face on 5 cuts of the crystal, with the inside held, and then 119 whole films. It also relaxed 16 starts made from the forms that like films take at another thickness or strain, in a smaller cell or in a like compound, or from its own with Hf and Zr exchanged. With steps from PET-MAD, r²SCAN+rVV10 relaxed 7 structures, and this is the lowest. The others ended +0.00, +0.00, +0.31, +3.55, +4.49 and +4.49 eV from it. One that only DFT keeps may have little or no barrier against leaving its phase. No larger cell was searched, and no other phase unless this film or a like one fell into it. Every atom was free, with no symmetry. The other functionals' values are single points on that structure and on its crystal's. By our own marks, a film keeps its phase if at most a twentieth of its middle layers' bonds break, as few are new, and as vectors they lie within 0.35 Å of the crystal's on average. A bond that moves by over 1.2 Å counts as broken.", "known_errors": ["r²SCAN+rVV10's bare surface energies, as means over Wulff shapes, against 17 measured on oxides, nearly all by calorimetry on powders: 28% off on average (our mark is 25%), and 7 are too large in size; the changes between them are 79% off (mark 50%), and 37 of 49 go the right way. This missed our marks. The measurements disagree too: monoclinic ZrO2 has 3.45 J/m² by its heat of solution (Radha et al., 2009), and 1.93 by that of adsorbing water (Drazin and Castro, 2015).", "r²SCAN+rVV10's shifts of the outer atoms, against 18 from diffraction on TiO2, Al2O3, MgO and ZnO: 64% off on average (our mark is 40%), and 12 are too large in size; 16 of 18 have the right sign. This missed our marks.", "The crystals' ionisation energies in HSE06, one-shot or self-consistent, against 9 from photoemission on oxides and GaN: 7% off on average (our mark is 10%), and 3 are too large in size; the changes between them are 71% off (mark 50%), and 24 of 27 go the right way. This missed our marks.", "A search with twice the effort, from another seed, found a lower form, by over 0.02 J/m², in 0 of 40 bare films that keep their phase. The largest gain was 0.00 J/m², or 0% of their mean surface energy.", "The records give the forms so found, but a film with no such start may have missed as much.", "In PBEsol, Quantum ESPRESSO's energies for each area differ from VASP's by 1.1% on average, in 82 of our bare films.", "On average over the 306 of our bare Hf0.5Zr0.5O2 films that had both, one-shot HSE06 differs from self-consistent HSE06 by 0.2% in the energy for each area, +0.05 eV (+0.6%) in the ionisation energy and +0.13 eV (+2.4%) in the gap."], "doubts": ["Some of these results are doubtful; see the notes after them."], "thickness_at_the_crystal's_density_nm": 0.52, "r²SCAN+rVV10_phase": "Of the 28 bonds that its middle has as cut, it has broken 0, and it has made 4 new. As vectors they lie 0.65 Å from the crystal's. The coordination there is 5.2. So it has left its phase, as it was cut.", "energies": {"about": "The film's energy over that of its crystal, for the area of its two faces, so it's their mean.", "excess_energy_J_per_m2": {"r²SCAN+rVV10": 1.612, "r²SCAN": 1.373, "PBEsol": 1.254, "LDA": 1.475, "one-shot HSE06": 1.206, "HSE06": 1.204, "spread_as_percent_of_the_main_value": 25}, "the_compound's_usual_phase": "monoclinic (P2₁/c)", "the_film's_energy_over_that_phase's_crystal_meV_per_cation": {"r²SCAN+rVV10": 1298.0, "r²SCAN": 1128.3, "PBEsol": 1033.9, "LDA": 1194.7, "one-shot HSE06": 1010.1, "HSE06": 1009.0}, "its_own_crystal's_part_of_that_meV_per_cation": {"r²SCAN+rVV10": 21.6, "r²SCAN": 40.9, "PBEsol": 40.9, "LDA": 26.8, "one-shot HSE06": 54.8, "HSE06": 55.4}}, "r²SCAN+rVV10_stress": {"about": "The film's stress beyond its crystal's, as the mean of its two faces. It's positive where a face would shrink, and x is along the cell's first axis.", "excess_stress_N_per_m": {"xx": -1.55, "yy": -3.51, "xy": 0.0}}, "levels_eV": {"the_top's_vacuum_over_the_bottom's": {"r²SCAN+rVV10": -0.04, "r²SCAN": -0.04, "PBEsol": -0.04, "LDA": -0.04, "HSE06": -0.04}, "about_the_edges": "Against the vacuum beside each face. The film's own edges are its last filled and first empty levels, wherever in the film they lie.", "the_film's_own_edges": {"r²SCAN+rVV10": {"top": {"ionisation_energy": 8.21, "electron_affinity": 3.95}, "bottom": {"ionisation_energy": 8.25, "electron_affinity": 3.99}, "gap": 4.26}, "one-shot HSE06": {"top": {"ionisation_energy": 8.98, "electron_affinity": 3.55}, "bottom": {"ionisation_energy": 9.01, "electron_affinity": 3.58}, "gap": 5.43}, "HSE06": {"top": {"ionisation_energy": 8.98, "electron_affinity": 3.64}, "bottom": {"ionisation_energy": 9.01, "electron_affinity": 3.68}, "gap": 5.33}}}, "r²SCAN+rVV10_structure": {"about": "Coordinations are Hoppe's effective ones, with their weighted bond lengths. An anion's charge is Bader's, with its hydrogens'. A face's anions are those down to 1.2 Å under its outer layer of cations.", "space_group_within_0.05_A": "Pma2", "its_cut_leaves_two_like_faces": true, "the_crystal": {"coordination": 6.9, "bond_A": 2.141, "bader_charge_e": 2.67, "anions": ["8 O on 3 cations at 2.11 Å, -1.33 e", "8 O on 4 cations at 2.18 Å, -1.34 e"]}, "layers_of_cations_from_the_top": {"coordination": [5.3, 5.2], "bond_A": [2.056, 2.053], "bader_charge_e": [2.57, 2.57]}, "spacings_between_them_A": [2.317], "their_changes_from_the_crystal's_percent": [-11.5], "each_face's_anions_and_any_foreign_ones_inside": {"top": ["4 O on 2 cations at 1.95 Å, -1.21 e", "4 O on 4 cations at 2.19 Å, -1.36 e"], "bottom": ["4 O on 2 cations at 1.95 Å, -1.21 e", "4 O on 4 cations at 2.18 Å, -1.36 e"]}, "cell_A": [[5.063, 0.0, 0.0], [0.0, 10.023, 0.0], [0.0, 0.0, 18.5]], "fractional_positions": {"O": "0.4781 0.4782 0.6218; 0.0174 0.9783 0.6218; 0.0167 0.2591 0.6218; 0.4784 0.7590 0.6218; 0.9584 0.7424 0.5230; 0.5371 0.9948 0.5230; 0.5369 0.2424 0.5230; 0.9583 0.4947 0.5230; 0.4545 0.4945 0.4768; 0.0409 0.9945 0.4768; 0.4546 0.7427 0.4768; 0.0405 0.2427 0.4768; 0.9836 0.7569 0.3782; 0.5125 0.9806 0.3782; 0.5115 0.2570 0.3782; 0.9831 0.4805 0.3782", "Hf": "0.2475 0.3686 0.5628; 0.2478 0.8686 0.5627; 0.1392 0.6186 0.4410; 0.3561 0.1187 0.4410", "Zr": "0.6374 0.6185 0.5623; 0.8578 0.1185 0.5623; 0.7477 0.8686 0.4336; 0.7476 0.3686 0.4335"}}, "notes_on_the_results": {"doubts": ["This film has left the phase that it was cut from, so its values are those of what it became, and its energy for each area isn't that phase's surface energy. "]}, "run_times": ["a crystal's r²SCAN+rVV10 relaxation in VASP, with steps from PET-MAD, 5 runs (12 to 24 atoms): 246 to 776 s each on 16 vCPUs (AMD EPYC, Intel Xeon).", "a search of the faces with the learned potential PET-MAD, 6 runs (24 atoms): 133 to 530 s each on 16 vCPUs (AMD EPYC, Intel Xeon).", "a film's r²SCAN+rVV10 relaxation in VASP, with steps from PET-MAD, 7 runs (24 atoms): 268 to 1,292 s each on 16 vCPUs (AMD EPYC, Intel Xeon).", "relaxations with the learned potential PET-MAD, 3 runs (24 atoms): 49 to 99 s each on 8 vCPUs (AMD EPYC).", "a film's single points in VASP, in r²SCAN+rVV10, r²SCAN, PBEsol and the LDA, with Bader's charges by critic2 (24 atoms): 342 s on 16 vCPUs (Intel Xeon).", "a film's one-shot HSE06 single point in VASP, after one in r²SCAN+rVV10 (24 atoms): 370 s on 16 vCPUs (Intel Xeon).", "a film's HSE06 single point in VASP, after one in r²SCAN+rVV10 (24 atoms): 1,663 s on 16 vCPUs (AMD EPYC).", "a crystal's single points in VASP, in r²SCAN+rVV10, r²SCAN, PBEsol and the LDA, with Bader's charges by critic2 (24 atoms): 326 s on 8 vCPUs (Intel Xeon).", "a crystal's one-shot HSE06 single point in VASP, after one in r²SCAN+rVV10, 2 runs (24 atoms): 231 to 281 s each on 16 vCPUs (Intel Xeon).", "a crystal's HSE06 single point in VASP, after one in r²SCAN+rVV10, 3 runs (12 to 24 atoms): 929 to 4,930 s each on 32 vCPUs (AMD EPYC).", "a crystal's single points in VASP, in r²SCAN+rVV10, r²SCAN, PBEsol and the LDA, with Bader's charges by critic2, 2 runs (12 to 24 atoms): 322 to 505 s each on 16 vCPUs (AMD EPYC).", "a crystal's one-shot HSE06 single point in VASP, after one in r²SCAN+rVV10 (12 atoms): 210 s on 8 vCPUs (AMD EPYC)."]}